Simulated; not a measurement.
{"material": "amorphous SiO₂/largely crystalline HfO₂ with an oxide layer of 50% Ce and 50% Gd", "family": "dipole layers between amorphous silica and largely crystalline hafnia", "design": {"dopant": "Ce", "codopant": "Gd", "share": 50}, "added_cations_1e14_per_cm2": {"Ce": 3.63, "Gd": 3.63}, "method": "Learned potentials made this structure. NEP89 quenched the two films, and PET-MAD relaxed them, and then, with every mass set to 25 u, melted the middle of the stack at 5000 K, held it at 3200 K for 4.5 ps, cooled it to 1400 K in 9 ps and then to 100 K, and relaxed it. r²SCAN in VASP at 420 eV (PAW, Γ point, dipole correction) then relaxed it for up to 12 steps, towards 0.12 eV/Å. Atoms tagged 0 stayed where the potentials put them, and those tagged 2 moved as one body. A threshold shift is the vacuum step of a blank, which is the same stack with a layer of HfO₂, less this stack's. The learned potential is poor for open 4f shells, so it melted Y in place of Gd, and only the DFT relaxation tells the two apart. There Gd is trivalent, with its 4f electrons held in the core, so their levels are left out of the gap. Our DFT code has no PAW file of Eu, Gd or Yb with 4f in the core, so VASP calculated these cells. The undoped ones are our DFT code's.", "check_against_measurements": "This method missed its check: for six elements, differences between mean shifts were 0.32 V off, where 0.25 was allowed and predicting no change gives 0.44. That supports a large change's direction, and not its size. The other quantities are unchecked. No measured shift was compared for Ce. Measured with Gd alone, in other stacks: about −0.35 V from a cap of unknown dose, though +0.11 V without the gate's silicon overlayer (Caraveo-Frescas et al., Applied Physics Letters, 2012).", "limits": "There is no silicon channel, gate metal or fixed charge, and the layer was put at the interface by hand. The potentials have no explicit long-range electrostatics. PET-MAD's energies favour large dipoles more than r²SCAN's do, so it probably exaggerates differences between layers. The slab's free faces can set its gap. The melt's height is fixed by an assumed volume for each oxide, which the added thickness mostly repeats.", "note": "This is one small glass. Its step scatters from glass to glass by 0.6 to 1.2 V, depending on the layer, so only the mean of many is a prediction. A state's shares are of its weight inside VASP's PAW spheres, and another division would give other shares.", "zero_of_the_shifts": "The blank only adds HfO₂ to HfO₂, which should shift nothing, yet its vacuum step lies 0.26 ± 0.05 V from that of the stack with no layer, for an unknown cause. So the zero of these shifts is unsure by about that much, and those from the blank were mostly more negative than the measured ones.", "threshold_shift_of_all_cells_V": {"mean": -0.372, "standard_error": 0.061, "cells": 125, "mean_from_the_stack_with_no_layer": -0.116}, "r2SCAN": {"vacuum_step_hafnia_less_silica_eV": -2.042, "slab_gap_eV": 1.655, "highest_filled_state_shares": {"O": 0.94, "Si": 0.01, "Hf": 0.0, "Ce": 0.01, "Gd": 0.05}, "lowest_empty_state_shares": {"O": 0.0, "Si": 0.0, "Hf": 0.0, "Ce": 1.0, "Gd": 0.0}, "threshold_shift_V": 0.146, "largest_force_left_eV_per_angstrom": 0.168, "dopants": {"Ce": {"effective_coordination_number": 4.97, "oxygen_bond_angstrom": 2.225, "share_of_its_oxygens_on_Si": 0.44, "share_of_its_oxygens_on_Hf": 0.31}, "Gd": {"effective_coordination_number": 5.49, "oxygen_bond_angstrom": 2.309, "share_of_its_oxygens_on_Si": 0.6, "share_of_its_oxygens_on_Hf": 0.45}}, "Si_O_Si_bridges": 40, "oxygens_on_one_Si": 16, "O_O_bonds": 0}, "structure_from_the_learned_potentials": {"cell_angstrom": [10.5, 10.5, 29.0], "elements": "O O O O Si Si O Si Si Si Si O O Si O O O O Si O O O Si O O O Si Si O Si Si Si Si O O O O Si O O O Si O Si O O O O Si O O O O O O Si Si O Si O O O O O Si O O O O Si O O Hf O O O O O O O O O O O O O O Hf O Hf O Hf O O Hf O O O O O Hf Hf O Hf O O O O O Hf O Hf Hf Hf O Hf O Hf O Hf O O O O O O Hf Hf Hf O Hf O O O Hf Hf Hf O O O O Hf Hf O O O Ce O O Ce O O Gd O O Gd Ce O Gd Ce O O Gd O O O", "tags": "1110011010111111010010010010010001010111011110111000001101001110101001011121111211222112221122121211212122222221122212121212111222121121211211121111111111111111111111", "positions_angstrom": [[1.799, 4.753, 11.095], [10.127, 8.391, 11.909], [2.642, 6.386, 13.171], [1.158, 9.436, 7.146], [10.282, 9.322, 7.952], [6.599, 5.417, 12.547], [6.724, 3.753, 12.758], [3.871, 9.848, 6.46], [1.68, 5.192, 12.66], [7.702, 5.45, 6.411], [3.564, 0.318, 9.319], [2.108, 8.666, 11.151], [0.709, 6.801, 9.94], [9.385, 5.233, 13.68], [1.91, 3.886, 13.634], [8.51, 0.931, 18.237], [6.388, 6.367, 6.212], [2.089, 0.676, 9.918], [8.786, 3.986, 8.804], [4.925, 8.612, 6.29], [10.294, 4.527, 9.135], [4.45, 1.598, 8.781], [5.206, 7.167, 6.973], [0.818, 0.137, 12.578], [5.641, 7.363, 8.538], [8.546, 9.056, 5.372], [3.72, 8.556, 11.147], [4.771, 2.083, 7.268], [7.656, 3.997, 5.677], [1.117, 5.243, 9.69], [1.164, 9.407, 5.534], [3.706, 4.853, 7.868], [9.131, 0.048, 5.775], [4.807, 4.95, 9.079], [3.899, 6.18, 6.932], [8.124, 3.52, 10.174], [9.299, 10.493, 7.404], [5.783, 2.419, 13.031], [9.554, 5.81, 15.211], [2.769, 1.426, 14.536], [9.624, 7.906, 7.491], [9.998, 9.67, 12.922], [4.019, 7.137, 10.445], [8.194, 0.997, 16.558], [4.327, 9.903, 10.435], [0.422, 7.996, 5.126], [2.543, 1.943, 11.985], [6.249, 5.958, 11.044], [5.264, 6.339, 9.788], [3.931, 3.467, 7.036], [6.352, 2.299, 7.136], [4.395, 0.877, 6.225], [0.125, 0.099, 5.068], [2.744, 9.601, 5.275], [9.286, 3.621, 13.862], [1.307, 1.16, 11.298], [9.46, 7.758, 5.856], [4.491, 8.594, 12.576], [7.792, 2.586, 6.482], [8.871, 6.288, 5.636], [5.565, 5.861, 13.714], [6.334, 1.403, 11.913], [8.107, 5.871, 12.91], [8.246, 1.367, 5.493], [2.847, 2.586, 13.416], [8.867, 2.793, 7.694], [10.496, 1.98, 10.982], [2.251, 5.004, 8.567], [7.91, 5.144, 8.017], [0.627, 8.24, 10.636], [3.472, 9.816, 8.048], [0.036, 9.296, 9.539], [1.843, 2.63, 18.301], [7.283, 8.329, 14.054], [1.438, 9.581, 23.929], [7.048, 6.052, 16.434], [3.237, 0.983, 18.224], [2.411, 9.761, 16.436], [5.624, 6.066, 19.962], [6.68, 6.082, 23.932], [3.196, 7.73, 18.34], [0.153, 5.677, 12.806], [1.752, 7.83, 22.112], [9.495, 9.585, 23.879], [9.492, 6.09, 23.886], [7.549, 10.009, 16.426], [0.409, 2.604, 19.784], [5.532, 0.833, 23.5], [4.282, 4.34, 21.919], [8.124, 6.086, 22.41], [5.652, 9.616, 20.065], [4.553, 7.841, 19.806], [4.282, 0.833, 21.914], [7.008, 4.335, 22.116], [7.087, 6.126, 18.483], [7.007, 0.834, 22.116], [8.461, 4.283, 18.25], [4.238, 6.093, 23.877], [0.684, 0.634, 18.14], [3.124, 2.581, 20.259], [5.536, 4.334, 23.504], [4.491, 0.876, 19.827], [7.006, 7.834, 22.118], [4.449, 4.321, 19.81], [1.755, 0.833, 22.112], [9.534, 0.834, 21.926], [9.494, 2.584, 23.881], [6.681, 9.584, 23.932], [1.753, 4.336, 22.106], [2.87, 9.582, 22.396], [4.239, 9.585, 23.869], [9.91, 0.78, 19.781], [1.939, 9.491, 18.433], [0.29, 0.832, 23.507], [9.534, 4.336, 21.927], [5.532, 7.834, 23.504], [0.695, 7.791, 18.169], [0.29, 4.333, 23.507], [5.928, 0.828, 18.232], [0.288, 7.831, 23.51], [8.393, 9.59, 20.172], [1.436, 6.079, 23.93], [8.397, 6.11, 20.168], [1.437, 2.586, 23.923], [4.442, 2.812, 16.318], [5.636, 2.614, 20.07], [7.094, 2.659, 18.674], [2.873, 6.084, 22.398], [8.122, 9.584, 22.408], [4.24, 2.585, 23.868], [9.79, 4.378, 19.785], [6.681, 2.584, 23.928], [5.977, 7.901, 18.267], [3.136, 9.626, 20.173], [8.124, 2.584, 22.406], [9.805, 7.834, 19.746], [2.871, 2.586, 22.394], [8.404, 2.588, 20.259], [5.901, 4.332, 18.193], [9.535, 7.831, 21.926], [0.444, 6.107, 20.104], [1.877, 6.107, 18.658], [7.076, 9.561, 18.592], [4.282, 7.832, 21.916], [4.038, 5.978, 15.954], [0.431, 9.527, 20.035], [5.544, 4.505, 15.822], [1.13, 2.607, 16.45], [3.056, 4.366, 18.336], [4.007, 7.406, 14.462], [8.644, 0.048, 12.635], [3.12, 6.06, 20.293], [8.55, 7.79, 15.701], [8.489, 7.865, 18.113], [10.117, 9.249, 14.5], [0.956, 0.51, 15.447], [6.449, 9.909, 13.26], [5.974, 1.475, 14.364], [8.607, 2.351, 11.866], [4.413, 0.72, 16.104], [0.532, 4.572, 18.075], [7.419, 2.457, 16.579], [9.746, 3.684, 16.195], [9.449, 1.345, 15.664], [4.927, 9.461, 15.064], [4.364, 3.159, 13.266]]}, "structure_after_r2SCAN": {"cell_angstrom": [10.5, 10.5, 29.0], "elements": "O O O O Si Si O Si Si Si Si O O Si O O O O Si O O O Si O O O Si Si O Si Si Si Si O O O O Si O O O Si O Si O O O O Si O O O O O O Si Si O Si O O O O O Si O O O O Si O O Hf O O O O O O O O O O O O O O Hf O Hf O Hf O O Hf O O O O O Hf Hf O Hf O O O O O Hf O Hf Hf Hf O Hf O Hf O Hf O O O O O O Hf Hf Hf O Hf O O O Hf Hf Hf O O O O Hf Hf O O O Ce O O Ce O O Gd O O Gd Ce O Gd Ce O O Gd O O O", "tags": "1110011010111111010010010010010001010111011110111000001101001110101001011121111211222112221122121211212122222221122212121212111222121121211211121111111111111111111111", "positions_angstrom": [[1.859, 4.884, 11.057], [10.069, 8.456, 11.868], [2.595, 6.593, 13.149], [1.158, 9.436, 7.146], [10.282, 9.322, 7.952], [6.557, 5.585, 12.496], [6.688, 3.934, 12.768], [3.871, 9.848, 6.46], [1.686, 5.392, 12.585], [7.702, 5.45, 6.411], [3.546, 0.339, 9.292], [2.054, 8.71, 11.16], [0.69, 6.857, 9.871], [9.386, 5.451, 13.481], [1.886, 4.078, 13.55], [8.425, 1.264, 17.948], [6.388, 6.367, 6.212], [2.06, 0.691, 9.844], [8.786, 3.986, 8.804], [4.925, 8.612, 6.29], [10.285, 4.535, 9.168], [4.45, 1.598, 8.781], [5.206, 7.167, 6.973], [0.725, 0.274, 12.462], [5.641, 7.363, 8.538], [8.546, 9.056, 5.372], [3.658, 8.58, 11.106], [4.771, 2.083, 7.268], [7.656, 3.997, 5.677], [1.11, 5.294, 9.657], [1.164, 9.407, 5.534], [3.706, 4.853, 7.868], [9.131, 0.048, 5.775], [4.789, 4.955, 9.091], [3.899, 6.18, 6.932], [8.046, 3.603, 10.159], [9.299, 10.493, 7.404], [5.729, 2.597, 12.862], [9.566, 6.021, 15.008], [2.741, 1.61, 14.336], [9.624, 7.906, 7.491], [9.924, 9.781, 12.802], [3.94, 7.172, 10.38], [8.07, 1.292, 16.278], [4.288, 9.941, 10.438], [0.422, 7.996, 5.126], [2.386, 2.126, 11.822], [6.206, 6.066, 10.998], [5.206, 6.37, 9.76], [3.931, 3.467, 7.036], [6.352, 2.299, 7.136], [4.395, 0.877, 6.225], [0.125, 0.099, 5.068], [2.744, 9.601, 5.275], [9.306, 3.839, 13.646], [1.219, 1.25, 11.14], [9.46, 7.758, 5.856], [4.471, 8.636, 12.51], [7.792, 2.586, 6.482], [8.871, 6.288, 5.636], [5.509, 6.052, 13.638], [6.276, 1.574, 11.753], [8.066, 6.078, 12.795], [8.246, 1.367, 5.493], [2.782, 2.773, 13.219], [8.867, 2.793, 7.694], [10.408, 2.028, 10.755], [2.251, 5.004, 8.567], [7.91, 5.144, 8.017], [0.586, 8.272, 10.611], [3.472, 9.816, 8.048], [0.014, 9.348, 9.537], [1.816, 2.944, 18.031], [7.189, 8.498, 13.86], [1.373, 9.888, 23.61], [7.024, 6.288, 16.212], [3.138, 1.255, 17.966], [2.399, 9.982, 16.201], [5.55, 6.373, 19.683], [6.616, 6.389, 23.612], [3.118, 8.019, 18.058], [0.15, 5.886, 12.613], [1.688, 8.137, 21.793], [9.431, 9.892, 23.56], [9.427, 6.397, 23.567], [7.427, 10.304, 16.189], [0.333, 2.871, 19.445], [5.468, 1.14, 23.181], [4.218, 4.647, 21.6], [8.06, 6.393, 22.091], [5.577, 9.908, 19.769], [4.481, 8.138, 19.508], [4.218, 1.14, 21.595], [6.944, 4.642, 21.797], [7.016, 6.419, 18.236], [6.943, 1.141, 21.796], [8.393, 4.557, 17.993], [4.174, 6.4, 23.558], [0.567, 0.839, 17.811], [3.059, 2.883, 19.957], [5.472, 4.641, 23.184], [4.421, 1.171, 19.537], [6.942, 8.141, 21.799], [4.39, 4.623, 19.522], [1.691, 1.14, 21.793], [9.47, 1.141, 21.606], [9.43, 2.891, 23.562], [6.617, 9.891, 23.613], [1.688, 4.644, 21.787], [2.806, 9.889, 22.077], [4.175, 9.892, 23.55], [9.843, 1.054, 19.466], [1.861, 9.762, 18.175], [0.225, 1.139, 23.188], [9.469, 4.644, 21.608], [5.468, 8.14, 23.185], [0.613, 8.078, 17.881], [0.226, 4.64, 23.188], [5.846, 1.122, 17.974], [0.223, 8.138, 23.191], [8.332, 9.909, 19.867], [1.372, 6.386, 23.611], [8.338, 6.401, 19.879], [1.373, 2.893, 23.604], [4.334, 3.069, 16.093], [5.562, 2.905, 19.797], [7.026, 2.947, 18.428], [2.808, 6.391, 22.079], [8.058, 9.891, 22.089], [4.175, 2.892, 23.549], [9.737, 4.666, 19.497], [6.617, 2.891, 23.608], [5.904, 8.191, 17.987], [3.072, 9.918, 19.883], [8.06, 2.891, 22.087], [9.748, 8.127, 19.463], [2.807, 2.892, 22.075], [8.344, 2.885, 19.975], [5.846, 4.617, 17.964], [9.47, 8.138, 21.607], [0.378, 6.404, 19.807], [1.812, 6.399, 18.372], [7.0, 9.847, 18.316], [4.217, 8.14, 21.597], [4.026, 6.167, 15.875], [0.367, 9.811, 19.765], [5.531, 4.699, 15.614], [1.096, 2.846, 16.21], [2.988, 4.66, 18.075], [3.955, 7.648, 14.445], [8.561, 0.137, 12.509], [3.056, 6.366, 19.99], [8.53, 7.998, 15.493], [8.4, 8.154, 17.872], [10.054, 9.413, 14.388], [0.874, 0.732, 15.25], [6.354, 10.069, 13.043], [5.901, 1.662, 14.196], [8.605, 2.439, 11.815], [4.342, 0.952, 15.893], [0.486, 4.853, 17.813], [7.299, 2.76, 16.316], [9.689, 3.931, 15.989], [9.328, 1.614, 15.374], [4.898, 9.672, 14.875], [4.295, 3.318, 12.981]]}, "run_times": ["melt and quench of 2 cells with the learned potential PET-MAD, 64 runs (166 atoms): 2,301 to 6,951 s each on 4 vCPUs (AMD EPYC, Intel Xeon).", "r²SCAN relaxation in VASP, 128 runs (166 atoms): 1,410 to 22,341 s each on 16 vCPUs (AMD EPYC, Intel Xeon).", "HSE06 single point in VASP, 4 runs (166 atoms): 1,555 to 2,785 s each on 16 vCPUs (AMD EPYC, Intel Xeon)."]}